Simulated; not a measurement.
{"formula": "Cu6Zn3Sn3Se4S8", "space_group": "Cm", "property": "point defect", "of": {"defect": "N on Se's site", "site": ["Se", "2a", 0.2189, 0, 0.4168]}, "method": {"name": "DD-RSH-CAM supercell at one k-point, with the atoms held where r²SCAN left them after a search in PBEsol, and corrected for its size", "program": "VASP 6.6.1, with our DFT code for the band gap and the permittivities, our DFT code for the step to the valence-band top, and pydefect 0.10.1 for the correction", "known_error": "Four deep acceptors' levels were 0.4 to 1.2 eV deeper than measured. Any check of this hybrid's levels against measurement, here or in the notes, used r²SCAN's step from the supercell's highest filled level to the valence-band top. None was repeated with the hybrid's own step, which is used here. That step is calculated in our DFT code, and is taken to be the same in VASP."}, "notes": ["Only the nearest neighbours are listed, so longer bonds may be left out.", "The remaining notes are on the crystal's structure and ground state.", "r²SCAN puts Cu's and Ag's filled d levels too high, so such a compound's gap is typically 0.6 to 1.1 eV too narrow, and can close."], "caution": "Some of these results are doubtful; see the notes after them.", "structure": {"cell": {"a": 7.799, "b": 7.742, "c": 17.033, "beta": 103.3}, "sites": [["Cu", "4b", 0, 0.2345, 0], ["Cu", "4b", 0.1628, 0.2498, 0.3289], ["Cu", "4b", 0.3354, 0.2361, 0.6698], ["Zn", "2a", 0.1785, 0, 0.8422], ["Zn", "2a", 0.507, 0, 0.5133], ["Zn", "2a", 0.8412, 0, 0.1723], ["Sn", "2a", 0.0023, 0, 0.5086], ["Sn", "2a", 0.3323, 0, 0.1702], ["Sn", "2a", 0.6662, 0, 0.8401], ["Se", "2a", 0.2189, 0, 0.4168], ["Se", "2a", 0.5495, 0, 0.0791], ["Se", "2a", 0.695, 0, 0.4161], ["Se", "2a", 0.8852, 0, 0.7499], ["S", "2a", 0.0335, 0, 0.084], ["S", "2a", 0.3686, 0, 0.7529], ["S", "4b", 0.0493, 0.2551, 0.5973], ["S", "4b", 0.2141, 0.2437, 0.9275], ["S", "4b", 0.3772, 0.2565, 0.2578]], "relaxed_in": "r²SCAN", "starting_structure": "a calculated one from the Materials Project"}, "values": {"host_band_gap_eV": 1.23, "stable_charges": [0, -1], "transition_levels": [{"charges": "0/-1", "above_valence_band_eV": 0.89, "below_conduction_band_eV": 0.33}]}, "ground_state": {"method": "r²SCAN", "program": "our DFT code", "energy_above_hull_meV_per_atom": 18, "magnetic_order": "none"}, "notes_on_the_results": {"notes": ["Those differ slightly, which adds to the error of any difference between the runs, and can by itself fail a check.", "Charges from +1 to −1 were calculated, in a supercell of 96 atoms whose images lie 11.0 Å apart. There, at one mean-value k-point, away from Γ, VASP relaxed ten defect structures with PBEsol, and then, with r²SCAN, the best at each charge that the defect held. A relaxation stops, often at its first step in the second functional, once it is predicted to gain under 4 meV more in the first or 8 meV in the second, and that gain is counted. One that runs out of steps may have up to 50 meV left. The size correction (after Kumagai and Oba) uses a static permittivity of 10.9 to 12.0 by axis, from our DFT code's perturbation theory with r²SCAN. That functional gives this crystal a direct gap of only 0.19 eV, so the permittivity is a rough one, from a coarse k-mesh that avoids the points of high symmetry. Of three sites it is on the one that is lowest at a charge of −1, by 0.04 and 0.07 eV in PBEsol. Its other charges were started only there, and on another site its levels may differ. Of the four sites that Se has, only three were calculated.", "VASP then ran DD-RSH-CAM on two of the defect's structures and on the perfect cell, with the atoms held. Those are the states that were stable in r²SCAN or might become so, and the hybrid hasn't tested any other charge. The valence-band top is the perfect cell's highest level, moved by DD-RSH-CAM's own step from its k-point to the true top, and the gap of 1.2 eV is DD-RSH-CAM's by our DFT code. These values leave out spin–orbit coupling, which hardly changes the ground state's gap. The step from the perfect cell's highest filled level to the valence-band top is 0.23 eV, by two DD-RSH-CAM runs in our DFT code on r²SCAN's structures: the perfect supercell at its one k-point, and the crystal's own cell on a k-mesh. Having only one k-point shifts that level, usually downwards through the exact exchange, and counting the step from it cancels that error. DD-RSH-CAM's share of exact exchange falls from 100% at short range to 9% at long range, which is the inverse of the crystal's electronic permittivity, and is half way between at 0.4 Å. In our tests DD-RSH-CAM gives Cu₂O its measured gap, but makes those of CuCl, CuBr and CuI 0.5 to 0.8 eV too wide.", "As the Fermi level rises through the gap, the defect's charge goes from 0 to −1. (0/−1) lies 0.89 eV above the valence-band top and 0.33 eV below the conduction-band bottom. No positive state was found to be stable in the gap.", "Counting from the valence-band top, the study from r²SCAN's energies, in HSE06's gap of 0.9 eV, has (0/−1) shallow, about 0.05 eV from the valence-band top by a hydrogen-like model.", "At a charge of −1, it has 1 Zn at 1.96 Å, 2 Cu at 1.97 Å and 1 Sn at 2.04 Å, where Se had 2 Cu at 2.42 Å, 1 Zn at 2.46 Å and 1 Sn at 2.55 Å. At a charge of 0, with one unpaired electron and 86% of the atoms' spin on one Cu, it has 2 Cu at 1.97 Å, 1 Zn at 1.97 Å and 1 Sn at 2.05 Å, where Se had 2 Cu at 2.42 Å, 1 Zn at 2.46 Å and 1 Sn at 2.55 Å.", "At a charge of 0, DD-RSH-CAM leaves a force of 1.2 eV/Å, net of any in the perfect cell, on an atom, so that state might gain up to some tenths of an eV by relaxing.", "The remaining notes are on the crystal's structure and ground state.", "The ground state's band edges weren't searched for again with spin–orbit coupling, so its gap with that may be too wide."]}, "run_times": {"this_property": ["Our DFT code, r²SCAN DFPT permittivity and Born charges with their ground state (24 atoms, 80 k-points, further k-points of its own for the field's response): 6.5 min on 16 vCPUs (AMD EPYC).", "Our DFT code, RPA@r²SCAN dielectric matrix at one q-point with its ground state (24 atoms, 2 k-points, 2,088 empty bands, 100 eV screening cutoff): 1.9 min on 16 vCPUs (AMD EPYC).", "Our DFT code, DD-RSH-CAM single point (24 atoms, 48 k-points): 12 min on 32 vCPUs (AMD EPYC).", "Our DFT code, DD-RSH-CAM's screened stand-in single point with band energies (24 atoms, 48 k-points, bands at 1 k-point): 10 min on 32 vCPUs (AMD EPYC).", "Our DFT code, r²SCAN single point (24 atoms, 24 k-points): 33 s on 4 vCPUs (AMD EPYC).", "Our DFT code, HSE06 single point with band energies, 2 runs (24 atoms, 48 k-points): 6.8 min (bands at 1 k-point) and 8.6 min (bands at 5 k-points) on 32 vCPUs (AMD EPYC).", "Our DFT code, HSE06 single point (24 atoms, 48 k-points): 6.0 min on 32 vCPUs (AMD EPYC).", "Our DFT code, r²SCAN single point with band energies (24 atoms, 48 k-points, bands at 4 k-points): 16 s on 16 vCPUs (AMD EPYC).", "Our DFT code, r²SCAN DFPT permittivity and Born charges with their ground state (24 atoms, 18 k-points): 13 min on 16 vCPUs (AMD EPYC).", "Our DFT code, r²SCAN DFPT Γ-point phonons with their ground state (24 atoms, 18 k-points): 2.9 h on 16 vCPUs (AMD EPYC).", "pydefect, finite-size charge corrections, 10 runs: 2 to 4 s each on 4 vCPUs, summing to 29 s.", "Our DFT code, DD-RSH-CAM single point of the perfect supercell for the step to the valence-band top (96 atoms, 1 k-point): 67 s on 16 vCPUs (Intel Xeon).", "Our DFT code, DD-RSH-CAM single point with band edges for the step to the valence-band top (24 atoms, 50 k-points): 73 s on 16 vCPUs (Intel Xeon).", "Its runs, timed or not, include those on the perfect crystal, and the semilocal search for the defect's structures."]}}